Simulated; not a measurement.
{"formula": "CoF2·2H2O", "space_group": "P-1", "property": "refractive index and optical absorption", "method": {"name": "r²SCAN+U+rVV10 by independent particles, moved to HSE06's gap, without excitons, local fields, phonons or spin–orbit coupling", "program": "dft", "known_error": "We have no test on magnets, and in our tests on 54 other crystals with direct gaps over 1.2 eV, it missed the refractive index measured below the gap by 3% on average."}, "notes": ["In a magnet one shift for all transitions is crude, and those within an ion's own shell, which colour many such crystals, are missing. Local fields would lower the index and the absorption most for light polarised perpendicular to its chains.", "The onsets share the error of HSE06's gap. In our tests on 44 magnetic insulators of 3d metals, HSE06 missed the measured gap, mostly an edge of absorption, by 0.7 eV on average, and was usually too wide.", "The remaining notes are on the crystal's structure and ground state.", "In our tests on oxides, the gap in r²SCAN with a U missed measured ones by 0.5 eV on average, and was about as often too wide as too narrow.", "r²SCAN+U+rVV10 can choose the wrong magnetic order, or give one to a crystal that really has none.", "With a U, an order of the d orbitals can distort a crystal far more than it really does."], "caution": "Some of these results are doubtful; see the notes after them.", "values": {"refractive_index_at_long_wavelengths": 1.51, "electronic_permittivity": 2.29, "refractive_index_at_589_nm": 1.52, "refractive_index_at_589_nm_by_polarisation": {"at 38° from a": 1.49, "at 32° from b": 1.54, "at 44° from c": 1.55}, "birefringence_at_long_wavelengths": 0.058, "birefringence_at_589_nm": 0.058, "abbe_number": 76, "onset_of_direct_absorption_at_1_per_μm_eV": 5.26, "onset_above_band_gap_eV": 0.16, "onset_of_direct_absorption_at_10_per_μm_eV": 7.37, "direct_absorption_at_589_nm_per_μm": 0, "efficiency_of_an_ideal_solar_cell_0.5_μm_thick_by_direct_absorption_percent": 0.0}, "structure": {"cell": {"a": 3.112, "b": 4.903, "c": 4.961, "alpha": 101.7, "beta": 96.34, "gamma": 96.57}, "sites": [["Co", "1a", 0, 0, 0], ["O", "2i", 0.0171, 0.7304, 0.2608], ["H", "2i", 0.1909, 0.4399, 0.76], ["H", "2i", 0.1929, 0.7653, 0.4438], ["F", "2i", 0.4219, 0.7818, 0.7711]], "relaxed_in": "r²SCAN+U+rVV10 (U = 2.3 eV on Co)", "starting_structure": "a calculated one, made by putting other elements into a structure from the Materials Project or the Crystallography Open Database and relaxing it with the learned potential PET-OMat"}, "ground_state": {"method": "r²SCAN+U+rVV10", "program": "dft", "energy_above_hull_meV_per_atom": 8, "magnetic_order": "antiferromagnetic"}, "notes_on_the_results": {"notes": ["Every transition is moved up by 1.15 eV, which makes the least direct gap 5.13 eV, as in HSE06. The band gap in HSE06 is 5.09 eV, and without phonons nothing is absorbed between the two.", "The transition across r²SCAN+U+rVV10's least direct gap is forbidden or nearly so: its Kane energy 2|p|²/m is under 0.01 eV. No transition at that point up to 3.0 eV higher has a mean Kane energy of 1 eV.", "Some polarisation reaches 1 per μm at 5.13 eV, but from 5.42 to 5.91 eV none does, and only at 6.81 eV do they all. The first polarisation lies nearly perpendicular to the bc plane and the last at 44° from c, 88° apart. In between, the strongest absorption falls back to 0.00 per μm, at 5.56 eV.", "Up to 12 eV, the mean ε₂, smoothed by 0.1 eV, has peaks of 0.59 at 7.4 eV and 1.6 at 10.4 eV.", "A weaker band lies below the main absorption, and the onset at 1 per μm may be either's.", "The remaining notes are on the crystal's structure and ground state.", "The crystal's relaxation began in space group C2/m with 9 atoms in the primitive cell, and didn't keep that symmetry."]}, "run_times": {"this_property": ["HSE06 single point with band energies (18 atoms, 36 k-points, bands at 6 k-points, spin-polarised): 30 s on 16 vCPUs (Intel Xeon).", "r²SCAN+U+rVV10 single point with independent-particle optics (18 atoms, 288 k-points, 72-point k-mesh for the optics, 97 bands, k·p interpolation between the k-points, spin-polarised): 93 s on 16 vCPUs (Intel Xeon).", "r²SCAN+U+rVV10 single point with independent-particle optics (18 atoms, 288 k-points, 1 k-point for the optics, 37 empty bands, spin-polarised): 79 s on 16 vCPUs (Intel Xeon).", "Together these used 54 vCPU-minutes."]}}